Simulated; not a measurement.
{"formula": "SbPS4", "space_group": "P-1", "property": "effective masses", "method": {"name": "r²SCAN+rVV10 without spin–orbit coupling or phonons, as the bare bands' conductivity masses, averaged over each edge's carriers at 300 K", "program": "The DFT code and BoltzTraP2 26.3.1", "known_error": "We have no test on bands as narrow as its holes', whose masses depend strongly on the functional, and whose real carriers often hop as small polarons, while in our tests the electrons' masses of 12 semiconductors were 8% off HSE06's."}, "notes": ["A carrier's mass is the harmonic mean over directions.", "The distance to the next band is the least at one k-point, among the states within 0.1 eV of the edge.", "Spin–orbit coupling on its heavy atoms can change the masses markedly.", "Coordinates of k are in the reciprocal axes of the conventional cell.", "The remaining notes are on the crystal's structure and ground state.", "The gap in r²SCAN+rVV10 is typically 20 to 30% too narrow, by our tests."], "structure": {"cell": {"a": 6.322, "b": 13.014, "c": 22.477, "alpha": 89.91, "beta": 90.07, "gamma": 93.39}, "sites": [["Sb", "2i", 0.085, 0.4965, 0.3203], ["Sb", "2i", 0.1194, 0.773, 0.0878], ["Sb", "2i", 0.1436, 0.9837, 0.342], ["Sb", "2i", 0.3522, 0.9945, 0.8212], ["Sb", "2i", 0.385, 0.2706, 0.5869], ["Sb", "2i", 0.4142, 0.4834, 0.8418], ["P", "2i", 0.066, 0.4323, 0.1751], ["P", "2i", 0.114, 0.7965, 0.4467], ["P", "2i", 0.1411, 0.023, 0.1287], ["P", "2i", 0.3572, 0.9337, 0.6752], ["P", "2i", 0.3999, 0.2946, 0.9451], ["P", "2i", 0.4267, 0.5197, 0.6295], ["S", "2i", 0.0066, 0.5787, 0.1997], ["S", "2i", 0.0317, 0.76, 0.3612], ["S", "2i", 0.0502, 0.9126, 0.1895], ["S", "2i", 0.1194, 0.9032, 0.8997], ["S", "2i", 0.1548, 0.1983, 0.5022], ["S", "2i", 0.1578, 0.9253, 0.6037], ["S", "2i", 0.189, 0.1911, 0.9845], ["S", "2i", 0.2133, 0.6468, 0.8476], ["S", "2i", 0.2424, 0.6308, 0.6615], ["S", "2i", 0.1953, 0.8671, 0.7469], ["S", "2i", 0.2645, 0.4458, 0.5601], ["S", "2i", 0.2671, 0.4364, 0.943], ["S", "2i", 0.211, 0.3665, 0.2474], ["S", "2i", 0.282, 0.938, 0.4431], ["S", "2i", 0.2838, 0.9471, 0.0599], ["S", "2i", 0.2626, 0.424, 0.1036], ["S", "2i", 0.301, 0.6949, 0.4873], ["S", "2i", 0.2962, 0.4068, 0.3998], ["S", "2i", 0.3539, 0.1345, 0.1595], ["S", "2i", 0.3331, 0.7017, 0.0025], ["S", "2i", 0.3852, 0.1469, 0.348], ["S", "2i", 0.4526, 0.0795, 0.7004], ["S", "2i", 0.4726, 0.2599, 0.8594], ["S", "2i", 0.4906, 0.409, 0.6901]], "relaxed_in": "r²SCAN+rVV10", "starting_structure": "a measured one from the Crystallography Open Database"}, "values": {"electron_mass_mₑ": 2.1, "electron_masses_by_direction_mₑ": {"normal to the bc plane": 0.89, "along b": 3.5, "along c": 25}, "electron_density_of_states_mass_mₑ": 2.8, "effective_density_of_conduction_states_at_300_K_per_cm3": 1.2e+20, "conduction_bottom_at": "zone-boundary point k = (0.5, 0, 0)", "distance_to_the_next_conduction_band_eV": 0.0, "hole_mass_mₑ": 3.8, "hole_masses_by_direction_mₑ": {"at 6° from a": 1.7, "at 7° from the normal to the ac plane": 6.6, "at 4° from c": 17}, "hole_density_of_states_mass_mₑ": 3.5, "effective_density_of_valence_states_at_300_K_per_cm3": 1.6e+20, "valence_top_at": "zone-boundary point k = (0.5, 0, 0)", "distance_to_the_next_valence_band_eV": 0.01}, "ground_state": {"method": "r²SCAN+rVV10", "program": "dft", "energy_above_hull_meV_per_atom": 0, "magnetic_order": "none"}, "run_times": {"this_property": ["r²SCAN+rVV10 single point with band energies, 6 runs (72 atoms, 6 k-points): from 22 s (bands at 2 k-points) to 9.6 min (bands at 320 k-points) on 16 vCPUs (AMD EPYC), summing to 26 min.", "BoltzTraP2, band interpolation and Boltzmann transport (72 atoms, 22 bands, 300 irreducible k-points): 4 s on 4 vCPUs (AMD EPYC).", "Together these used 7.0 vCPU-hours."]}}